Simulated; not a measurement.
{"fragment": "SiH2CH3", "formula": "SiCH5", "covered_by": "F*, 24 in the cell, or 17.7 a nm²", "face": "Mo₃Si(110)", "about": "Part of a network of reactions for the thermal atomic layer deposition of Mo3Si on itself. The slab was cut from the crystal at rev-vdW-DF2's lattice (a = 4.891 Å), and is 6.7 Å thick, with its lowest 44% of atoms held and Si outermost. In rev-vdW-DF2 it had the lowest surface energy of 15 endings of 5 low-index faces that aren't polar, each in its smallest cell, at chemical potentials midway between those of the film's equilibria with its two neighbouring solids. In rev-vdW-DF2's tests of this slab with Cl, CO and an adatom, a finer k-mesh than the energies' moved an energy of adsorption by up to 0.008 eV (0.5%), a wider cell (where the site was the same) by 0.005 eV (0.3%), and more held layers by 0.05 eV (3.1%), where the percentages are of those energies' mean size.", "method": "Plane-wave PAW DFT in our DFT code. rev-vdW-DF2 made the structures and vibrations, from starts that learned potentials proposed, and r²SCAN+rVV10, optB88-vdW and RPBE are single points on those structures. optB88-vdW is close kin to rev-vdW-DF2, so their agreement shows little. RPBE has no dispersion, so it binds large fragments too weakly, to the slab and to each other. A star marks what is adsorbed. Energies are electronic, with no zero-point energy unless they say so. PET-MAD ran with D3 dispersion. The slab is Mo48Si24, with its lowest 32 atoms held, in a cell of 1.35 nm² by 25 Å, with a dipole correction. Its k-mesh is 2×2 shifted for structures and 3×3 shifted for energies, which are extrapolated from a Gaussian smearing of 0.2 eV. Each energy had a search for lower electronic states. rev-vdW-DF2's also tested for a magnet, and the other methods have spin only where it found one. In a bond or a structure the slab's atoms are marked (s) and the layer's (l), and z is from the slab's highest atom under the layer alone. Atoms count as bonded within 1.22 times the sum of their covalent radii plus 0.1 Å, and hollows of different stacking aren't told apart. Wavenumbers are with the slab held still, so by the reduced mass the stretch of a bond to one of its atoms is too low, by up to about half where that atom is much the lighter. The layer is held still too, so the stretch of a heavy atom's bond to one of its light atoms can be several times too low. The layer's copies are spectators, and whatever the equation names is added to them. Every structure has that same count, which stay whole on the slab but are arranged anew, and its energy is taken against the layer alone, as its own search arranged it, which needn't be the lowest way. What is added can squeeze the spectators into the rest of a small cell, which can cost more than on a wide face at this coverage. Only a metal atom that is added, bare or in a complex, may bond to spectators, and not if one of its ligands is their like. Any other bond to one counts as another species, and so as another step. Whether such a layer would form, or last at a process's temperature, isn't tested here.", "the_layer_alone_in_rev-vdW-DF2": {"copies_by_their_bonds": {"F to 1 Mo and 1 Si": 16, "F to 1 Si": 8}, "it_rebuilds_the_face": "It moves atoms of the slab by up to about 0.9 Å."}, "known_errors": ["Against 9 binding energies of H, O and small molecules on Ru, Rh and Ir, derived from measurements, the mean absolute error was 0.33 eV (29% of the mean size) in rev-vdW-DF2, 0.49 (43%) in r²SCAN+rVV10, 0.33 (29%) in optB88-vdW and 0.29 (25%) in RPBE. In rev-vdW-DF2, all of them were too strong. RPBE's error is mostly that of NH₃ and two alkanes, which it binds too weakly or not at all. In rev-vdW-DF2, 7 differences between them of over 0.2 eV (0.61 on average) were 25% off, and 100% had the right sign. So rev-vdW-DF2 missed our pass mark (0.2 eV and 25%, with differences under 50% off and 85% right in sign). Trends between faces are barely tested. No measured case had a halogen, a precursor or a large ligand, or was on Mo or a compound.", "That check is of clean faces. Among spectators only two values were checked, water's binding among O on Ru and CO's barrier to burning among O on Rh (with 0.44 of a layer, against the measured 0.5), and the mean absolute error was 0.18 eV (20% of the mean size) in rev-vdW-DF2, 0.33 (37%) in r²SCAN+rVV10, 0.18 (21%) in optB88-vdW and 0.27 (30%) in RPBE. These are too few for a pass.", "A lower arrangement may exist. A fragment that is no step's reactant has seldom had such a start.", "Of 161 random states and tops on covered faces, a search twice as long from another seed found one lower by over 0.1 eV for 29 (18%), by 1.12 eV at most, and only a higher one for 25. It found one for 1 of the 2 that had none.", "In 14 random cases with no spin in the narrower cells, VASP's r²SCAN+rVV10 gave the saddles' heights over their two ends within 0.008 eV of this program's on average (1.0% of their mean size), and 0.04 eV at worst."], "search": "The learned potential PET-MAD relaxed 120 starts, and then 64 changes to the lowest. Some were set aside, as one of the slab's atoms left its site (69 starts); a spectator rose out of contact with the slab (30 starts); it bonded to a spectator (3 starts); it broke up (1 start). Another learned potential relaxed the lowest again. DFT relaxed 4 of the proposed structures.", "reaction": "CH4(g) + SiH4(g) → SiH2CH3* + 1.5 H2(g)", "its_energy_eV": {"covered": {"rev-vdW-DF2": 1.47, "r²SCAN+rVV10": 1.56, "optB88-vdW": 1.22, "RPBE": 2.11, "range": "0.89 eV, 56% of their mean size (0.34 eV without RPBE)", "signs": "agree"}, "clean": {"rev-vdW-DF2": -1.08, "r²SCAN+rVV10": -1.2, "optB88-vdW": -0.9, "RPBE": -0.41}}, "rise_from_the_clean_face_eV": {"rev-vdW-DF2": 2.55, "r²SCAN+rVV10": 2.76, "optB88-vdW": 2.11, "RPBE": 2.51, "range": "0.65 eV, 26% of their mean size (0.65 eV without RPBE)", "signs": "agree"}, "in_rev-vdW-DF2": {"bonded": "Si to 1 Si", "bonded_on_the_clean_face": "Si to 2 Mo and 2 Si; H to 1 Mo (×2)", "bonds_to_the_slab_Å": {"Si5–Si(s)": [2.38]}, "own_bonds_Å": {"C1–H2": 1.1, "C1–H3": 1.1, "C1–H4": 1.1, "C1–Si5": 1.87, "Si5–H6": 1.49, "Si5–H7": 1.5}, "bader_charge_e": 0.39, "bader_charges_e": {"C1": -0.72, "H2": 0.04, "H3": 0.03, "H4": 0.03, "Si5": 2.29, "H6": -0.63, "H7": -0.64}, "work_function_eV": {"the_layer_alone": 6.38, "with_it": 5.85}, "wavenumbers_cm-1": "38 71 83 169 174 287 418 588 657 703 842 867 910 1246 1407 1410 2144 2168 2952 3028 3033", "to_the_nearest_spectators_Å": ["H3–F(l) 2.87", "Si5–F(l) 3.02", "Si5–F(l) 3.03"], "structure_Å": "C1 0.00 0.00 3.71; H2 -0.95 -0.54 3.58; H3 -0.07 0.95 3.16; H4 0.13 0.23 4.77; Si5 1.44 -1.03 3.08; H6 2.74 -0.29 3.14; H7 1.57 -2.32 3.81; Si(s) 1.09 -1.66 0.82; F(l) -0.55 2.29 0.67; F(l) -0.42 -0.67 0.74; F(l) 2.57 -2.64 0.79"}, "doubts": ["Some of these results are doubtful; see the notes after them."], "notes_on_the_results": {"doubts": ["SiH2CH3*, with the layer, moves an atom of the slab by about 1.59 Å, so it doesn't simply lie on the face as that was cut.", "In rev-vdW-DF2 1 of 4 starts of SiH2CH3* didn't stay as they were. The lowest of those bonded to a spectator, or changed or pushed off one, 1.73 eV below the given state, which may be short-lived."]}, "run_times": ["a search for a fragment's layers with the learned potential PET-MAD (104 atoms): 5,550 s on 16 vCPUs (AMD EPYC).", "anneals by molecular dynamics, and relaxations with a learned potential, and not DFT (96 atoms): 98 s on one shared H100.", "relaxations with a learned potential, and not DFT, 2 runs (96 to 103 atoms): 2 s each on one shared H100.", "rev-vdW-DF2 relaxation of a slab in our DFT code, 9 runs (96 to 103 atoms): 118 to 357 s each on 16 vCPUs (AMD EPYC, Intel Xeon).", "rev-vdW-DF2 single point on a slab in our DFT code, with a search for lower electronic states, 4 runs (96 to 103 atoms): 72 to 706 s each on 16 vCPUs (AMD EPYC, Intel Xeon).", "a search for a fragment's poses with the learned potential PET-MAD (79 atoms): 223 s on 16 vCPUs (AMD EPYC).", "a search for a fragment's poses among spectators with the learned potential PET-MAD (103 atoms): 1,921 s on 16 vCPUs (Intel Xeon).", "r²SCAN+rVV10 single point on a slab in our DFT code, with a search for lower electronic states, 2 runs (96 to 103 atoms): 218 to 349 s each on 16 vCPUs (AMD EPYC, Intel Xeon).", "optB88-vdW single point on a slab in our DFT code, with a search for lower electronic states, 2 runs (96 to 103 atoms): 74 to 164 s each on 16 vCPUs (Intel Xeon).", "RPBE single point on a slab in our DFT code, with a search for lower electronic states, 2 runs (96 to 103 atoms): 52 to 76 s each on 16 vCPUs (AMD EPYC).", "rev-vdW-DF2 force constants of an adsorbate by finite differences in our DFT code, 2 runs (103 atoms): 420 to 526 s each on 16 vCPUs (AMD EPYC, Intel Xeon)."]}